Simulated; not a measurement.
{"formula": "CuSbS2", "space_group": "Pnma", "property": "the optical frequencies, with the atoms that move in each", "method": {"name": "lattice dynamics at Γ, starting from the crystal as relaxed in PBE", "program": "our DFT code", "run_in": "PBE", "as_run": ["Our DFT code calculated the vibrations at Γ by perturbation theory in PBE, for the relaxed crystal."], "in_general": "The harmonic frequencies at the zone centre of the primitive cell are calculated in the ground state's own method and magnetic order, for a metal or an insulator. They leave out the longitudinal shift, anharmonicity and the rest of the zone, so they can't show that a crystal is stable. Against 15 or more crystals' measurements, r²SCAN's and HSE06's highest frequency was typically 2 or 3% off, more if soft. Our DFT code gives the force constants, or VASP the forces on displaced atoms, from which our own scripts take them. The scripts impose the crystal's symmetry and the acoustic sum rule, and find the modes."}, "notes": ["Our DFT code calculated the vibrations at Γ by perturbation theory in PBE, for the relaxed crystal."], "values": {"lowest_optical_vibration_at_Γ_in_cm⁻¹": 33, "highest_vibration_at_Γ_without_the_longitudinal_shift_in_cm⁻¹": 321}, "structure": {"cell": {"a": 6.139, "b": 3.833, "c": 14.5}, "sites": [["Cu", "4c", 0.2525, 0.25, 0.172], ["Sb", "4c", 0.2679, 0.25, 0.9365], ["S", "4c", 0.1264, 0.25, 0.3221], ["S", "4c", 0.3719, 0.25, 0.5975]], "relaxed_in": "PBE", "starting_structure": "a measured one from the Crystallography Open Database"}, "notes_on_the_results": {"notes": ["Optical vibrations at Γ in cm⁻¹, each with the element that has the largest share of its kinetic energy: 33 (81% Sb), 33 (80% Sb), 40 (87% Sb), 44 (64% Sb), 45 (47% Cu), 54 (67% Sb), 59 (47% Cu), 63 (79% Cu), 63 (74% Cu), 68 (76% Cu), 68 (53% Sb), 76 (44% Sb), 83 (60% Cu), 94 (59% Sb), 101 (71% Sb), 119 (68% Cu), 125 (67% Cu), 127 (73% Cu), 133 (81% Cu), 139 (41% Cu), 141 (60% Cu), 158 (61% S), 165 (94% S), 166 (77% S), 175 (84% S), 188 (73% S), 195 (88% S), 198 (87% S), 218 (91% S), 224 (81% S), 236 (89% S), 238 (77% S), 239 (82% S), 242 (79% S), 242 (83% S), 264 (86% S), 268 (85% S), 289 (87% S), 292 (88% S), 298 (87% S), 302 (90% S), 307 (87% S), 310 (92% S), 315 (92% S), 321 (88% S). In a polar crystal these are the transverse frequencies.", "Each element's frequency in cm⁻¹, if one of its atoms moved in every primitive cell, all in step, with the other atoms held, as a root mean square over sites and directions: Cu 124, Sb 119 and S 233. That leaves out the forces between an atom and its own copies, the nearest 3.8 Å away, so an atom that moved alone could be far faster. The root mean square of all the frequencies at Γ, with the three acoustic ones as zero, is 186 cm⁻¹."]}, "run_times": {"this_calculation": ["Our DFT code, PBE DFPT Γ-point phonons with their ground state, 2 runs (16 atoms): 3.4 min (80 k-points) and 9.5 min (264 k-points) on 16 vCPUs."]}}